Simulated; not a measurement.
{"formula": "Zn2AlO2N", "space_group": "Cmc2_1", "property": "band gap under pressure", "method": {"name": "r²SCAN, from cells of slightly less and more volume with the shape and atoms relaxed, at 0 K", "program": "dft", "known_error": "In our tests of r²SCAN on nine mostly stiff crystals without moments, the gap's dE/d ln V was on average 1.0 eV from the measured one and its dE/dP 7 meV per GPa, though a soft crystal's error per GPa can be many times that."}, "notes": ["The remaining notes are on the crystal's structure and ground state.", "The gap of an oxide of Zn, Cd, In or tetravalent Sn in r²SCAN is often half the real one."], "values": {"gap_slope_with_pressure_meV_per_GPa": 22.3, "gap_slope_with_log_volume_eV": -3.65, "least_direct_gap_slope_with_log_volume_eV": -3.62, "hydrostatic_bulk_modulus_GPa": 164}, "structure": {"cell": {"a": 9.463, "b": 5.531, "c": 5.169}, "sites": [["Zn", "8b", 0.1594, 0.1751, 0], ["Al", "4a", 0, 0.3406, 0.4963], ["O", "8b", 0.1551, 0.1761, 0.6045], ["N", "4a", 0, 0.3548, 0.1405]], "relaxed_in": "r²SCAN", "starting_structure": "a calculated one from the Alexandria database"}, "ground_state": {"method": "r²SCAN", "program": "dft", "energy_above_hull_meV_per_atom": 10, "band_gap_eV": 2.3, "magnetic_order": "none"}, "notes_on_the_results": {"notes": ["With 2% less and more volume (steps of 0.02 in ln V), and the shape and atoms relaxed, the pressure changes by +3.42 and −3.13 GPa, which is a bulk modulus of 164 GPa. Each 1% of volume changes a by 0.34%, b by 0.33% and c by 0.33%.", "The r²SCAN gap changes by +73 meV when squeezed and by −73 meV when stretched, so dE/d ln V is −3.65 eV and dE/dP is 22.3 meV per GPa.", "The least direct gap changes by +73 meV when squeezed and by −72 meV when stretched, so its dE/d ln V is −3.62 eV and its dE/dP is 22.1 meV per GPa."]}, "run_times": {"this_property": ["r²SCAN relaxation in a fixed cell, 6 runs (12 atoms, 288 k-points): from 9 s (1 step) to 19 s (5 steps) on 16 vCPUs (AMD EPYC), summing to 89 s.", "r²SCAN single point with band energies, 3 runs (12 atoms, 72 k-points): from 11 s (bands at 33 k-points) to 15 s (bands at 55 k-points) on 4 vCPUs (AMD EPYC), summing to 37 s.", "Together these used 26 vCPU-minutes."]}}